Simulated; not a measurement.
{"formula": "Y6SnSb2Te3", "space_group": "C2/m", "property": "optical response and colour of a metal", "method": {"name": "r²SCAN+rVV10", "program": "dft", "known_error": "In our tests on 21 metals, its reflectance near 633 nm missed the measured one by 4 percentage points in the median, but by 19 to 28 in copper, TiN and AuAl₂, and in an earlier test by 38 in VN."}, "notes": ["The spectrum is that of independent particles, without local fields or spin–orbit coupling. The free electrons' damping isn't calculated, but taken as 0.1 eV. The transitions between bands are smeared by 0.1 eV, and their lifetimes, which would smooth peaks and dips, are left out.", "A reflectance is a flat surface's at normal incidence, and the colour is that of its mirror reflection in daylight. They and ε are means over polarisations. The film is free-standing and has that mean ε, and the sunlight is AM1.5G. The sphere is far smaller than the wavelength, and a value for a range is a mean over photon energy.", "The lowest plasmon is taken as the first energy at which ε₁ rises through zero with an ε₂ under 2, or under 5 if that zero is sharp. The strongest peak of energy loss can lie far higher. Over 8 eV ε₁ often grazes zero, so the plasmon can be many eV wide, and another zero could have counted. Its energy hasn't been tested against measurement."], "structure": {"cell": {"a": 19.051, "b": 4.368, "c": 8.737, "beta": 103.35}, "sites": [["Y", "4i", 0.1623, 0, 0.0879], ["Y", "4i", 0.1691, 0, 0.577], ["Y", "4i", 0.4983, 0, 0.76], ["Sn", "2a", 0, 0, 0], ["Sb", "4i", 0.3331, 0, 0.6662], ["Te", "2c", 0, 0, 0.5], ["Te", "4i", 0.3321, 0, 0.1669]], "relaxed_in": "r²SCAN+rVV10", "starting_structure": "a calculated one from the Alexandria database"}, "values": {"unscreened_plasma_energy_of_free_electrons_eV": 3.87, "least_unscreened_plasma_energy_over_polarisations_eV": 3.75, "polarisation_of_plasmon_and_onset": "none, as they are those of the mean ε", "lowest_plasmon_eV": 15.38, "interband_onset_eV": null, "reflectance_percent": {"450 nm": 34, "550 nm": 34, "633 nm": 33, "650 nm": 33}, "permittivity_at_633_nm": {"ε1": 7.3, "ε2": 8.4}, "interband_ε2": {"0.5 eV": 1.5, "0.75 eV": 0.83, "1 eV": 2.2, "1.25 eV": 4.4, "1.5 eV": 5.6, "2 eV": 8.2, "3 eV": 8.6, "5 eV": 9.4}, "colour_CIELAB": {"L*": 65, "a*": 0, "b*": 0, "C*": 0}, "sunlight_absorbed_by_an_opaque_piece_percent": 62, "daylight_through_a_10_nm_film_percent": 43, "width_of_hyperbolic_range_eV": 0.0, "absorption_of_a_small_sphere_in_water_um2_per_um3": {"400 to 700 nm": 13, "700 to 1350 nm": 10}, "mean_interband_ε2_from_800_to_2500_nm": 2.9}, "ground_state": {"method": "r²SCAN+rVV10", "program": "dft", "energy_above_hull_meV_per_atom": 6, "magnetic_order": "none"}, "notes_on_the_results": {"notes": ["The free electrons' plasma energy is 3.87 eV (4.0 along b, 3.9 at 36° from c and 3.7 at 22° from a). The mean ε₁ first rises through zero at 1.04 eV, but with an ε₂ of 3.8 that is too damped to count as a plasmon. With such a loss a zero counts only if its width is under a fifth of its energy, and this one's width is 0.25 eV, which depends on the assumed damping. The lowest zero that is sharp, or has little loss, is the plasmon at 15.38 eV.", "Up to 8 eV, the mean ε₂ of the transitions between bands has a local peak of 9.8 at 4.8 eV. It is already over 1 at 0.3 eV, the lowest energy that is looked at, so no onset is given. But it falls under 1 higher up. Counting only energies below 5 eV, it stays there longest from 0.57 eV, and that stretch ends at 0.78 eV. A clear window, in which it stays under 1 just above the plasmon, is looked for only where the plasmon lies under 5 eV.", "At 633 nm, depending on the polarisation, the reflectance runs from 32 to 35%, a contrast of 2 points by the unrounded values.", "Between 0.5 and 5 eV, a small sphere of it in water absorbs with its most prominent peak at 0.94 eV, where its cross-section for each volume is 30 μm² per μm³ and ε is −3.1 + 2.6i for the polarisation that absorbs most. By 5 eV that cross-section has risen further, to 46. The sphere's plasmon needs ε₁ near −3.5 and a small ε₂.", "From 5.30 eV to 5.77 eV, ε₁ is negative for one polarisation and positive for another, and that is the widest of several such stretches. But to count as hyperbolic it has to be larger in size than ε₂ in both, and no such range is 0.05 eV wide. Within that stretch it comes nearest at 5.37 eV, where ε is −0.47 + 9.3i at 34° from a and 0.41 + 8.3i at 20° from c."]}, "run_times": {"this_property": ["r²SCAN+rVV10 single point with independent-particle optics (12 atoms, 200 k-points, 100-point k-mesh for the optics, 206 bands, k·p interpolation between the k-points): 92 s on 16 vCPUs (AMD EPYC)."]}}